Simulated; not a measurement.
{"material": "amorphous Si₁O₁.₄₅N₀.₃₆ on monolayer WS₂", "family": "amorphous insulators on monolayer channels", "design": {"channel": "WS2", "host": "Si", "guest": null, "share": 0.1, "nitrogen": 0.2}, "what": "one periodic stack of amorphous Si₁O₁.₄₅N₀.₃₆ and monolayer WS₂, with two interfaces", "formula": "W12H8N18O71S24Si47", "method": "A stack is periodic, with one perfect trigonal prismatic sheet of 12 formula units between the two faces of a film of the insulator. The film was melted and quenched alone by the learned potential PET-MAD, with every mass set to 25 u, and four hydrogens on each face, which extra anions balance (two H₂O in an oxide). Restraints kept it within 21 Å, the anions apart, and each hydrogen on an anion near its face. That potential, with D3's dispersion, laid the sheet on the film and set the stack's height. Then r²SCAN+rVV10 relaxed its atoms for up to about eight steps at Γ, and r²SCAN at one other k-point lined up the sheet and the film's middle by the potentials at their atoms. The insulator's edges are medians over 6 cells of the glass alone, which PET-MAD quenched and r²SCAN relaxed. They are from PBE0 with 1/ε∞ of exact exchange, in one snapshot of PET-MAD's zero-point and 300 K vibrations. The sheet is cut from the 2H crystal, as r²SCAN+rVV10 relaxes that. Its edges are the free sheet's in HSE06, each moved as spin–orbit coupling moves r²SCAN's. The code is our DFT code, but for the crystal, the spin–orbit shifts and the glass's ε∞, which are VASP's.", "check_against_measurements": {"summary": "This method failed its check, against 20 barriers for holes by photoemission on MoS₂ and WS₂ of one or more layers. A change of insulator was 1.31 eV off (root mean square), where 0.5 was allowed and predicting no change gives 1.28. The values were 1.0 eV off, and the worst, one each of TiO₂ and ZnO, 2.5 eV. Three changes of channel on silica were 0.95 eV off, against 0.57. Six conduction edges by internal photoemission were from 0.4 eV too low to 1.4 eV too high. These figures are from before hydrogen was tethered to the anions in the melt. The channel's gap, which the barrier for electrons subtracts, is unchecked, as are the density, the permittivity and the bonds.", "properties": {}}, "caveats": ["The barriers rest on the dipoles of the film's faces, which the potential and the assumed amount of hydrogen set, and the standard errors leave that out. The potential feels no long-range field, and nothing keeps a film unpolarised. So a stack's barriers are for the film's middle, between faces whose own can differ by 2 eV. An insulator that is grown on a sheet may meet it quite differently, and its screening of the sheet's gap isn't included.", "A stack has a gap if r²SCAN gives it over 0.3 eV at its one k-point. The others are averaged in, and the mean is unsound if they are the majority.", "By our own rule, a cell is partly crystallised if its cations' strongest Bragg peak is over half a perfect crystal's. Glassy ones have 0.15 to 0.4 of it, and some lie between.", "The hybrid's gaps of these glasses can miss those of real films by about 2 eV either way. Silica's is 9.9 eV against a measured 8.9 (Afanas'ev and Stesmans, 2000).", "The quick quench leaves defects in some films, such as molecules of water, or silicon with under four anions."], "against_photoemission": "This very pair wasn't compared. In the check's SiO₂ on monolayer WS₂, the barrier for holes is 0.97 eV above one group's measured value. In the check's SiO₂ on multilayer WS₂, the insulator's conduction edge over the channel's valence edge is 0.59 eV above one group's measured value, and the barrier for holes is 0.85 eV above one group's measured value. Nitrogen moves the valence edge, and this design may miss by another amount.", "this_stack": {"electron_barrier_ev": 2.982, "hole_barrier_ev": 2.321, "r2scan_gap_at_one_k_point_ev": 1.321}, "mean_of_all_stacks": {"electron_barrier_ev": 2.505, "hole_barrier_ev": 2.801, "percent_with_a_gap": 81.25}, "partly_crystallised": false, "strongest_bragg_peak_of_the_cations": 0.237, "closest_pair_across_without_hydrogen": {"atoms": "S–O", "angstrom": 2.93}, "hydrogens_on_no_anion": 0, "oxygens_with_two_or_more_hydrogens": 1, "silicons_with_under_four_anions": 1, "quench_ps": 13.8, "structure_from_learned_potential": {"lattice_angstrom": [[10.97, 0.0, 0.0], [-5.485, 9.5, 0.0], [0.0, 0.0, 28.448]], "sites_fractional": [["W", 0.1938, 0.6902, 0.0614], ["S", 0.8612, 0.3554, 0.0073], ["S", 0.861, 0.3568, 0.1172], ["W", 0.3603, 0.0225, 0.0622], ["S", 0.0268, 0.6898, 0.0068], ["S", 0.0276, 0.6893, 0.1169], ["W", 0.1946, 0.1892, 0.063], ["S", 0.8608, 0.8569, 0.0073], ["S", 0.8603, 0.8558, 0.1172], ["W", 0.3613, 0.5241, 0.0619], ["S", 0.0295, 0.1904, 0.0087], ["S", 0.0274, 0.19, 0.1175], ["W", 0.5271, 0.8563, 0.0616], ["S", 0.1939, 0.5222, 0.007], ["S", 0.195, 0.5252, 0.1164], ["W", 0.5283, 0.3562, 0.0622], ["S", 0.1936, 0.0236, 0.0076], ["S", 0.1938, 0.0222, 0.1175], ["W", 0.6944, 0.6898, 0.0621], ["S", 0.3605, 0.3555, 0.0077], ["S", 0.3626, 0.3583, 0.1169], ["W", 0.8615, 0.0226, 0.0625], ["S", 0.5282, 0.69, 0.0069], ["S", 0.5276, 0.6909, 0.1165], ["W", 0.6942, 0.19, 0.0623], ["S", 0.3613, 0.8571, 0.0066], ["S", 0.3604, 0.8557, 0.1166], ["W", 0.8611, 0.5228, 0.062], ["S", 0.5275, 0.1894, 0.0074], ["S", 0.527, 0.1893, 0.1172], ["W", 0.0271, 0.8559, 0.0623], ["S", 0.694, 0.5228, 0.0072], ["S", 0.6947, 0.5233, 0.1168], ["W", 0.0277, 0.3569, 0.0624], ["S", 0.6958, 0.0238, 0.0077], ["S", 0.694, 0.0225, 0.1165], ["Si", 0.6141, 0.5226, 0.7092], ["Si", 0.1161, 0.5192, 0.6985], ["Si", 0.0065, 0.658, 0.3308], ["O", 0.3511, 0.4445, 0.3988], ["Si", 0.5231, 0.9649, 0.3377], ["Si", 0.253, 0.1347, 0.2676], ["Si", 0.316, 0.2021, 0.6179], ["O", 0.4985, 0.7037, 0.273], ["N", 0.0817, 0.874, 0.6027], ["O", 0.5002, 0.6891, 0.4396], ["O", 0.9658, 0.1671, 0.7576], ["N", 0.2251, 0.39, 0.2155], ["Si", 0.559, 0.3311, 0.4494], ["Si", 0.044, 0.7029, 0.7388], ["Si", 0.1762, 0.9957, 0.7788], ["O", 0.8538, 0.3109, 0.3503], ["O", 0.04, 0.9967, 0.7984], ["O", 0.2455, 0.5887, 0.7398], ["N", 0.1883, 0.197, 0.4447], ["Si", 0.1715, 0.9963, 0.5553], ["O", 0.1576, 0.9577, 0.4994], ["Si", 0.6031, 0.8694, 0.2561], ["O", 0.9917, 0.5418, 0.7579], ["N", 0.4776, 0.1038, 0.7437], ["N", 0.5818, 0.2334, 0.8191], ["O", 0.6879, 0.9495, 0.4947], ["O", 0.4259, 0.2007, 0.6601], ["O", 0.3491, 0.3595, 0.6096], ["O", 0.7494, 0.6697, 0.6993], ["N", 0.7847, 0.2682, 0.7689], ["O", 0.8563, 0.6182, 0.3538], ["Si", 0.7097, 0.291, 0.3706], ["Si", 0.8455, 0.0771, 0.4895], ["N", 0.0752, 0.6621, 0.6815], ["N", 0.117, 0.1168, 0.5459], ["Si", 0.0304, 0.9741, 0.6361], ["O", 0.3302, 0.1033, 0.5781], ["O", 0.8538, 0.202, 0.4557], ["O", 0.4748, 0.8412, 0.3754], ["O", 0.2484, 0.6701, 0.4284], ["Si", 0.6025, 0.3104, 0.6476], ["O", 0.904, 0.6941, 0.7659], ["O", 0.4515, 0.9019, 0.4622], ["O", 0.9957, 0.6388, 0.2741], ["O", 0.3091, 0.5458, 0.571], ["Si", 0.4176, 0.7739, 0.4266], ["Si", 0.6327, 0.2634, 0.7483], ["O", 0.2959, 0.0606, 0.8188], ["O", 0.0862, 0.3077, 0.6012], ["O", 0.5691, 0.4838, 0.4504], ["O", 0.5483, 0.9363, 0.2169], ["O", 0.7984, 0.8893, 0.7528], ["Si", 0.8391, 0.3405, 0.4668], ["Si", 0.106, 0.0786, 0.4844], ["O", 0.9346, 0.0034, 0.4743], ["O", 0.1644, 0.847, 0.7624], ["O", 0.8926, 0.1553, 0.5403], ["O", 0.4622, 0.8, 0.5439], ["O", 0.6413, 0.9677, 0.3026], ["O", 0.4405, 0.7106, 0.878], ["Si", 0.7517, 0.2934, 0.8273], ["O", 0.5635, 0.0744, 0.5363], ["O", 0.3803, 0.9126, 0.3052], ["O", 0.5266, 0.2738, 0.5029], ["Si", 0.0252, 0.3987, 0.3498], ["O", 0.1721, 0.1227, 0.6467], ["O", 0.6916, 0.6041, 0.2859], ["O", 0.1265, 0.1654, 0.278], ["O", 0.1239, 0.8246, 0.3421], ["O", 0.3227, 0.117, 0.3234], ["O", 0.0677, 0.5631, 0.3515], ["O", 0.7249, 0.8642, 0.6629], ["N", 0.4697, 0.7936, 0.6886], ["O", 0.0882, 0.3448, 0.3893], ["N", 0.2475, 0.5134, 0.6624], ["O", 0.0745, 0.3738, 0.2984], ["Si", 0.6119, 0.6599, 0.2523], ["Si", 0.8728, 0.2241, 0.7299], ["O", 0.9843, 0.3567, 0.6977], ["O", 0.1962, 0.4398, 0.472], ["N", 0.7128, 0.3345, 0.429], ["N", 0.6687, 0.4413, 0.7495], ["Si", 0.5069, 0.5581, 0.4159], ["O", 0.4802, 0.5505, 0.7183], ["Si", 0.8338, 0.5251, 0.7775], ["Si", 0.1776, 0.3354, 0.2722], ["Si", 0.4507, 0.074, 0.8058], ["O", 0.7176, 0.8242, 0.2346], ["Si", 0.403, 0.8659, 0.6486], ["O", 0.8249, 0.014, 0.8312], ["N", 0.5656, 0.1253, 0.3583], ["Si", 0.6905, 0.5485, 0.3392], ["N", 0.2751, 0.7637, 0.6073], ["Si", 0.0079, 0.1566, 0.5751], ["O", 0.9735, 0.8993, 0.6862], ["O", 0.6224, 0.2905, 0.5932], ["Si", 0.8027, 0.082, 0.8784], ["O", 0.93, 0.0257, 0.6124], ["Si", 0.4698, 0.2118, 0.3573], ["O", 0.4366, 0.2297, 0.4111], ["N", 0.4463, 0.9277, 0.8242], ["Si", 0.2477, 0.9324, 0.3088], ["Si", 0.6211, 0.2406, 0.5393], ["Si", 0.3838, 0.4009, 0.2272], ["Si", 0.5075, 0.874, 0.8639], ["Si", 0.3773, 0.6153, 0.7034], ["O", 0.195, 0.967, 0.2599], ["O", 0.6437, 0.9639, 0.8964], ["Si", 0.2461, 0.43, 0.6122], ["O", 0.8265, 0.467, 0.8306], ["Si", 0.9101, 0.0195, 0.7848], ["O", 0.6775, 0.2735, 0.6876], ["O", 0.7531, 0.0842, 0.7019], ["Si", 0.1574, 0.7948, 0.6382], ["Si", 0.3041, 0.6868, 0.5599], ["Si", 0.3531, 0.0697, 0.7036], ["O", 0.3481, 0.4003, 0.2851], ["O", 0.9858, 0.4865, 0.4591], ["O", 0.5638, 0.9901, 0.6345], ["O", 0.5323, 0.536, 0.2128], ["N", 0.6196, 0.3687, 0.342], ["O", 0.9125, 0.0973, 0.9182], ["O", 0.6128, 0.611, 0.3707], ["O", 0.8102, 0.2305, 0.8674], ["O", 0.2331, 0.0886, 0.7307], ["Si", 0.5412, 0.9347, 0.5103], ["Si", 0.8101, 0.8319, 0.7021], ["Si", 0.2033, 0.3448, 0.4278], ["O", 0.1877, 0.6483, 0.5189], ["O", 0.5986, 0.4521, 0.6573], ["N", 0.375, 0.2386, 0.2277], ["Si", 0.6389, 0.9425, 0.6753], ["O", 0.1898, 0.2003, 0.8933], ["N", 0.297, 0.9267, 0.6702], ["O", 0.7814, 0.3331, 0.5199], ["Si", 0.1535, 0.5604, 0.4699], ["H", 0.9336, 0.6628, 0.2578], ["H", 0.166, 0.362, 0.1862], ["H", 0.5808, 0.9407, 0.185], ["H", 0.4024, 0.1955, 0.2011], ["H", 0.2619, 0.2502, 0.9164], ["H", 0.2293, 0.1621, 0.8712], ["H", 0.0107, 0.1312, 0.9092], ["H", 0.3604, 0.6496, 0.8588]]}, "structure_after_r2scan": {"lattice_angstrom": [[10.97, 0.0, 0.0], [-5.485, 9.5, 0.0], [0.0, 0.0, 28.448]], "sites_fractional": [["W", 0.2271, 0.7232, 0.0597], ["S", 0.894, 0.3894, 0.005], ["S", 0.8946, 0.3904, 0.1155], ["W", 0.3942, 0.0569, 0.0603], ["S", 0.0602, 0.7232, 0.0047], ["S", 0.0608, 0.7231, 0.1152], ["W", 0.2275, 0.2227, 0.0606], ["S", 0.8939, 0.8898, 0.005], ["S", 0.8943, 0.8899, 0.1155], ["W", 0.3942, 0.5571, 0.0602], ["S", 0.0623, 0.2238, 0.0056], ["S", 0.0601, 0.2226, 0.1153], ["W", 0.5611, 0.8903, 0.0602], ["S", 0.2275, 0.5563, 0.0047], ["S", 0.2275, 0.5578, 0.115], ["W", 0.5614, 0.3901, 0.0605], ["S", 0.2276, 0.0566, 0.0051], ["S", 0.2268, 0.0555, 0.1156], ["W", 0.7276, 0.7234, 0.0604], ["S", 0.3942, 0.3896, 0.0053], ["S", 0.394, 0.3899, 0.1153], ["W", 0.8942, 0.0564, 0.0602], ["S", 0.5613, 0.7237, 0.005], ["S", 0.5607, 0.7236, 0.1154], ["W", 0.7277, 0.2234, 0.0605], ["S", 0.3947, 0.8907, 0.0048], ["S", 0.3931, 0.8894, 0.1149], ["W", 0.8942, 0.5565, 0.0601], ["S", 0.5612, 0.2236, 0.0052], ["S", 0.5608, 0.223, 0.1157], ["W", 0.0606, 0.8897, 0.0602], ["S", 0.7272, 0.5566, 0.0051], ["S", 0.7285, 0.557, 0.1155], ["W", 0.061, 0.3902, 0.0602], ["S", 0.7277, 0.0572, 0.0055], ["S", 0.7283, 0.0569, 0.1155], ["Si", 0.6036, 0.5137, 0.7088], ["Si", 0.1034, 0.5086, 0.7022], ["Si", 0.0004, 0.6503, 0.331], ["O", 0.3414, 0.4397, 0.3985], ["Si", 0.5161, 0.9579, 0.3365], ["Si", 0.2512, 0.1296, 0.265], ["Si", 0.3027, 0.1938, 0.6195], ["O", 0.4984, 0.702, 0.2712], ["N", 0.0718, 0.8666, 0.6042], ["O", 0.495, 0.6844, 0.4382], ["O", 0.9499, 0.1534, 0.7635], ["N", 0.2301, 0.3949, 0.2162], ["Si", 0.5485, 0.3225, 0.4471], ["Si", 0.0328, 0.691, 0.7398], ["Si", 0.1684, 0.9839, 0.7799], ["O", 0.8496, 0.3048, 0.3496], ["O", 0.0302, 0.9813, 0.7992], ["O", 0.2369, 0.5791, 0.7419], ["N", 0.1863, 0.1936, 0.4467], ["Si", 0.1599, 0.9881, 0.5567], ["O", 0.1492, 0.9522, 0.5007], ["Si", 0.606, 0.8686, 0.2558], ["O", 0.9853, 0.5286, 0.7579], ["N", 0.476, 0.1107, 0.7459], ["N", 0.5655, 0.209, 0.839], ["O", 0.6797, 0.9406, 0.4954], ["O", 0.4168, 0.1955, 0.6607], ["O", 0.3357, 0.351, 0.6113], ["O", 0.7413, 0.6596, 0.7001], ["N", 0.7673, 0.2618, 0.7688], ["O", 0.8511, 0.6117, 0.3547], ["Si", 0.7044, 0.284, 0.3692], ["Si", 0.8366, 0.0699, 0.4899], ["N", 0.0661, 0.6541, 0.6828], ["N", 0.1049, 0.1084, 0.547], ["Si", 0.0187, 0.9651, 0.6377], ["O", 0.3182, 0.0961, 0.5795], ["O", 0.8425, 0.1932, 0.4558], ["O", 0.463, 0.8339, 0.3743], ["O", 0.2409, 0.6633, 0.4293], ["Si", 0.5888, 0.3054, 0.6438], ["O", 0.8916, 0.676, 0.7671], ["O", 0.4464, 0.8968, 0.4612], ["O", 0.9856, 0.6252, 0.2745], ["O", 0.2967, 0.5377, 0.5725], ["Si", 0.4098, 0.7671, 0.4259], ["Si", 0.6334, 0.2591, 0.7371], ["O", 0.2881, 0.0498, 0.8194], ["O", 0.0734, 0.2997, 0.6024], ["O", 0.56, 0.4757, 0.4491], ["O", 0.5589, 0.9424, 0.2165], ["O", 0.787, 0.876, 0.7546], ["Si", 0.829, 0.3328, 0.466], ["Si", 0.0992, 0.0737, 0.4856], ["O", 0.9283, 0.9998, 0.4741], ["O", 0.153, 0.8344, 0.7632], ["O", 0.8826, 0.1475, 0.5408], ["O", 0.4501, 0.7901, 0.543], ["O", 0.6385, 0.9632, 0.3027], ["O", 0.4198, 0.7205, 0.8891], ["Si", 0.7333, 0.279, 0.8303], ["O", 0.5531, 0.0653, 0.5361], ["O", 0.3752, 0.9064, 0.3029], ["O", 0.5117, 0.2595, 0.4997], ["Si", 0.0214, 0.393, 0.3505], ["O", 0.1604, 0.1135, 0.6487], ["O", 0.6928, 0.6022, 0.2857], ["O", 0.1289, 0.1658, 0.2759], ["O", 0.1181, 0.8182, 0.3398], ["O", 0.3174, 0.1107, 0.3214], ["O", 0.0635, 0.5576, 0.3523], ["O", 0.7164, 0.855, 0.6646], ["N", 0.46, 0.7845, 0.69], ["O", 0.0791, 0.3363, 0.3908], ["N", 0.2344, 0.5041, 0.6644], ["O", 0.0757, 0.3702, 0.2997], ["Si", 0.6144, 0.6591, 0.2522], ["Si", 0.8623, 0.2115, 0.7339], ["O", 0.9754, 0.3422, 0.7014], ["O", 0.1888, 0.4338, 0.4729], ["N", 0.704, 0.327, 0.4276], ["N", 0.6587, 0.4267, 0.7473], ["Si", 0.4986, 0.5513, 0.4148], ["O", 0.4701, 0.5407, 0.7183], ["Si", 0.8232, 0.5059, 0.7773], ["Si", 0.1816, 0.3372, 0.2727], ["Si", 0.4489, 0.0705, 0.81], ["O", 0.7222, 0.8242, 0.2359], ["Si", 0.3955, 0.8582, 0.6497], ["O", 0.8137, 0.9886, 0.8354], ["N", 0.5593, 0.1195, 0.356], ["Si", 0.6862, 0.5428, 0.3388], ["N", 0.2674, 0.7586, 0.6083], ["Si", 0.9961, 0.1483, 0.5764], ["O", 0.9642, 0.8906, 0.688], ["O", 0.6035, 0.2856, 0.5894], ["Si", 0.7967, 0.0744, 0.8787], ["O", 0.9192, 0.0178, 0.6139], ["Si", 0.4651, 0.207, 0.3548], ["O", 0.4275, 0.2238, 0.4081], ["N", 0.4361, 0.9126, 0.8198], ["Si", 0.2424, 0.9257, 0.3067], ["Si", 0.6071, 0.2308, 0.5367], ["Si", 0.3871, 0.4019, 0.2277], ["Si", 0.4949, 0.8747, 0.865], ["Si", 0.3659, 0.6059, 0.7047], ["O", 0.1932, 0.9624, 0.2573], ["O", 0.6339, 0.969, 0.8962], ["Si", 0.2332, 0.4223, 0.6139], ["O", 0.8113, 0.4542, 0.8311], ["Si", 0.8979, 0.0021, 0.7882], ["O", 0.6726, 0.2653, 0.6801], ["O", 0.7408, 0.0735, 0.7051], ["Si", 0.1495, 0.7884, 0.64], ["Si", 0.293, 0.6791, 0.5608], ["Si", 0.3474, 0.0641, 0.7056], ["O", 0.3514, 0.4028, 0.2858], ["O", 0.977, 0.478, 0.4589], ["O", 0.5573, 0.981, 0.6357], ["O", 0.5365, 0.5351, 0.2127], ["N", 0.6162, 0.3631, 0.3399], ["O", 0.9025, 0.0891, 0.9202], ["O", 0.6035, 0.6021, 0.3693], ["O", 0.8226, 0.2265, 0.8623], ["O", 0.2243, 0.0781, 0.732], ["Si", 0.5323, 0.9257, 0.5101], ["Si", 0.8008, 0.8215, 0.7038], ["Si", 0.1963, 0.3383, 0.429], ["O", 0.1759, 0.6396, 0.5198], ["O", 0.5902, 0.4476, 0.656], ["N", 0.3758, 0.2387, 0.2267], ["Si", 0.6291, 0.9316, 0.6774], ["O", 0.1674, 0.1442, 0.8952], ["N", 0.292, 0.9216, 0.6716], ["O", 0.7685, 0.3252, 0.5187], ["Si", 0.1446, 0.5532, 0.4706], ["H", 0.9069, 0.6238, 0.259], ["H", 0.1713, 0.3673, 0.1868], ["H", 0.5274, 0.8984, 0.1862], ["H", 0.4284, 0.2058, 0.2058], ["H", 0.2498, 0.2273, 0.9061], ["H", 0.2033, 0.1048, 0.8722], ["H", 0.9968, 0.1089, 0.9108], ["H", 0.3325, 0.6542, 0.8741]]}, "definitions": "The barrier for holes is the channel's valence edge less the insulator's, and that for electrons is the insulator's conduction edge less the channel's. By our own rule, the glass's valence edge passes over one filled level for every 20 anions, which in oxides usually puts it 0.2 to 0.7 eV under the highest, and with nitrogen can put it further. Its conduction edge passes over up to as many empty levels that are spread over fewer than ten atoms.", "run_times": ["r²SCAN and HSE06 on the channel in our DFT code, 2 runs (3 to 12 atoms): 22 to 28 s each on 16 vCPUs (AMD EPYC, Intel Xeon).", "melt, quench and vibrations of the glass with PET-MAD, 6 runs (121 atoms): 1,526 to 1,768 s each on 4 vCPUs (Intel Xeon).", "r²SCAN relaxation of the glass in our DFT code, 6 runs (121 atoms): 119 to 493 s each on 16 vCPUs (AMD EPYC, Intel Xeon).", "levels of the glass in our DFT code, once with HSE06 and twice with dielectric-dependent PBE0, 6 runs (121 atoms): 172 to 542 s each on 16 vCPUs (AMD EPYC, Intel Xeon).", "melt and quench of the film with PET-MAD, 16 runs (144 atoms): 1,155 to 2,619 s each on 4 vCPUs (AMD EPYC, Intel Xeon).", "relaxation of the sheet on the film with PET-MAD and D3, 16 runs (180 atoms): 574 to 1,350 s each on 4 vCPUs (AMD EPYC).", "r²SCAN+rVV10 relaxation of the stack in our DFT code, 16 runs (180 atoms): 76 to 167 s each on 16 vCPUs (AMD EPYC)."]}